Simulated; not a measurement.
{"formula": "Zr2AuSb3", "space_group": "P-4m2", "property": "band gap", "method": {"name": "HSE06, without phonons or spin–orbit coupling, but for the values that name the coupling", "program": "dft", "known_error": "In our tests HSE06 closed several narrow gaps, of up to 0.3 eV, and an optical one of 0.75 eV. A zero can also be false where the real crystal has a lower symmetry."}, "structure": {"cell": {"a": 4.005, "c": 8.648}, "sites": [["Zr", "2g", 0, 0.5, 0.2679], ["Au", "1a", 0, 0, 0], ["Sb", "1b", 0.5, 0.5, 0], ["Sb", "2g", 0, 0.5, 0.6236]], "relaxed_in": "r²SCAN", "starting_structure": "a calculated one, made by putting other elements into a structure from the Materials Project or the Crystallography Open Database and relaxing it with the learned potential PET-OMat"}, "values": {"band_gap_eV": 0.0, "band_gap_with_spin_orbit_eV": 0.0}, "ground_state": {"method": "r²SCAN", "program": "dft", "energy_above_hull_meV_per_atom": 21, "band_gap_eV": 0.0, "band_gap_with_spin_orbit_eV": 0.0, "magnetic_order": "none"}, "notes_on_the_results": {"notes": ["When HSE06 is made self-consistent with spin–orbit coupling, there is still no gap."]}, "run_times": {"this_property": ["HSE06 single point with band energies (6 atoms, 128 k-points, bands at 5 k-points): 26 s on 16 vCPUs (AMD EPYC).", "r²SCAN+SOC single point with band energies (6 atoms, 192 k-points, with a search for the band edges over many further k-points): 21 s on 16 vCPUs (AMD EPYC).", "HSE06+SOC single point with band energies (6 atoms, 128 k-points, bands at 4 k-points): 3.0 min on 16 vCPUs (AMD EPYC).", "Together these used 60 vCPU-minutes."]}}